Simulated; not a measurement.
{"formula": "RbMgF3", "space_group": "Pm-3m", "property": "infrared spectrum", "method": {"name": "r²SCAN, from the harmonic vibrations at Γ and the Born charges", "program": "dft", "known_error": "In our tests of r²SCAN on 200 measured infrared and Raman lines of 41 crystals, half of the frequencies were within 1.6% and nine in ten within 7%, soft ones worst, but no intensity was compared with a measurement."}, "notes": ["By symmetry, the optical modes are 3T1u, seen in infrared spectra alone; and T2u, seen in neither.", "Only a few kinds of bond are examined in naming a mode's motion, so it may also stretch others.", "The lines are at their harmonic, transverse frequencies. Stability away from Γ wasn't calculated. Intensities are areas, averaged over directions and for a mole of the formula as it's written. A relative one has the largest as 100, and is null where symmetry forbids the line. Only the main shares of the kinetic energy are given.", "The remaining notes are on the crystal's structure and ground state.", "The gap of a halide in r²SCAN is typically 25 to 35% too narrow, by our tests."], "values": {"infrared_active_lines": 3, "strongest_line_cm-1": 291, "its_intensity_km_per_mol": 587, "total_intensity_km_per_mol": 1136, "highest_polar_longitudinal_frequency_cm-1": 507, "lines": [{"frequency_cm-1": 155, "symmetry": "T1u", "relative_intensity": 20, "raman_active": false, "kinetic_energy": "Rb 49%, F 37%"}, {"frequency_cm-1": 216, "symmetry": "T2u", "relative_intensity": null, "raman_active": false, "kinetic_energy": "F 100%"}, {"frequency_cm-1": 291, "symmetry": "T1u", "relative_intensity": 100, "raman_active": false, "kinetic_energy": "F 56%, Mg 44%"}, {"frequency_cm-1": 405, "symmetry": "T1u", "relative_intensity": 73, "raman_active": false, "kinetic_energy": "F 73%, Mg 27%", "motion": "stretches Mg–F"}]}, "structure": {"cell": {"a": 4.06}, "sites": [["Rb", "1a", 0, 0, 0], ["Mg", "1b", 0.5, 0.5, 0.5], ["F", "3c", 0, 0.5, 0.5]], "relaxed_in": "r²SCAN", "starting_structure": "a calculated one from the Materials Project"}, "ground_state": {"method": "r²SCAN", "program": "dft", "energy_above_hull_meV_per_atom": 0, "magnetic_order": "none"}, "notes_on_the_results": {"notes": ["The Born charges, as means over directions and each element's atoms, are 1.25 for Rb, 2.07 for Mg and −1.10 for F. A flat surface's strongest phonon polariton, at which the permittivity is −1, lies at 470 cm⁻¹, and most of its motion is that of lines of higher frequency than the one at 291 cm⁻¹."]}, "run_times": {"this_property": ["r²SCAN DFPT Γ-point phonons, permittivity and Born charges with their ground state (5 atoms, 128 k-points, further k-points of its own for the field's response): 14 s on 4 vCPUs (Intel Xeon)."]}}